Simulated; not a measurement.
{"formula": "MgGa2Te4", "space_group": "I-4", "property": "band gap", "method": {"name": "HSE06, without phonons or spin–orbit coupling, but for the values that name the coupling", "program": "dft", "known_error": "In our tests on 150 semiconductors to which it gave 1 to 4 eV, HSE06 missed the measured gap by 0.3 eV on average, and was up to about 1 eV too narrow in ionic ones."}, "notes": ["The change that spin–orbit coupling makes to the gap is from HSE06 made self-consistent with it.", "In our tests on 16 gaps under 4 eV, HSE06 with the coupling was 0.2 eV narrower than measured on average, and it can be 1 eV narrower in an ionic crystal.", "Coordinates of k are in the reciprocal axes of the conventional cell."], "values": {"band_gap_eV": 2.18, "gap_type": "indirect", "valence_top_at": "Γ", "conduction_bottom_at": "zone-boundary point k = (0, 0, 1)", "least_direct_gap_eV": 2.44, "least_direct_gap_at": "Γ", "band_gap_with_spin_orbit_eV": 1.88, "least_direct_gap_with_spin_orbit_eV": 2.12}, "structure": {"cell": {"a": 6.17, "c": 11.737}, "sites": [["Mg", "2a", 0, 0, 0], ["Ga", "2b", 0, 0, 0.5], ["Ga", "2c", 0, 0.5, 0.25], ["Te", "8g", 0.2274, 0.2487, 0.6369]], "relaxed_in": "r²SCAN+rVV10", "starting_structure": "a calculated one, made by putting other elements into a structure from the Materials Project or the Crystallography Open Database and relaxing it with the learned potential PET-OMat"}, "ground_state": {"method": "r²SCAN+rVV10", "program": "dft", "energy_above_hull_meV_per_atom": 0, "band_gap_eV": 1.75, "band_gap_with_spin_orbit_eV": 1.49, "magnetic_order": "none"}, "run_times": {"this_property": ["HSE06 single point with band energies (7 atoms, 4×4×4 k-mesh, bands at 3 k-points): 25 s on 16 vCPUs (AMD EPYC).", "HSE06 single point (7 atoms, 16 k-points): 5 s on 16 vCPUs (AMD EPYC).", "HSE06+SOC single point (7 atoms, 16 k-points): 33 s on 16 vCPUs (AMD EPYC).", "Together these used 17 vCPU-minutes."]}}